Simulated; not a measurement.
{"formula": "MgZnO2", "space_group": "Pmc2_1", "property": "a dopant's or impurity's charge states, levels and formation energy", "of": {"defect": "K on Mg's site"}, "series": ["Guests on Mg's site in MgZnO2 (Pmc2_1)", "K on Mg's site in different crystals"], "results": {"r²SCAN": {"method": {"name": "r²SCAN supercell at one k-point, searched from several starting structures in PBEsol, corrected for its size, and set against HSE06's band edges, with the energies of the states that are stable or nearly so from a larger supercell of 160 atoms", "program": "VASP 6.6.1 for the supercells and the alignment of the band edges, and our DFT code for the host's permittivities, gap in HSE06 and competing phases, with our own scripts for the search, the relaxations and the size correction", "known_error": "As it's run here, 23 levels of single acceptors were 0.20 eV from measured ones on average, or 48% of their mean depth, and mostly too deep. It gave no value for 1 more, which may be the harder ones. The tests of the method as it's run here weren't blind: the calculation, and our rules for which values count, were refined after results on those cases had been seen, though nothing was fitted to them. With earlier builds and no larger supercell, a blind test missed our pass mark on 15 acceptors, whose depths were 0.20 eV from measured ones on average (75% of the mean depth), and mostly too large. Localised holes have come out as much as 0.8 eV too deep, which for Zn in Ga₂O₃ was 108% of the measured depth. Formation energies were checked only for 8 interstitial 3d metals in Si, and were 0.43 eV (16%) from measured ones on average, and mostly too low.", "formation_energies": "They are VASP's, all lowered by 0.07 eV, which is our DFT code's difference from it on single points at a charge of −1, each with its own elements. That is because VASP's PAW files here are lighter."}, "values": {"host_band_gap_in_HSE06_eV": 3.87, "stable_charges": [0, -1], "further_charges_may_be_stable": true, "transition_levels": [{"charges": "0/-1", "rests_on": "the carrier's orbital in the distorted cell without it, which avoids self-interaction", "above_valence_band_eV": 1.42, "below_conduction_band_eV": 2.45, "kind": "hole localised at the defect"}], "formation_energy_with_fermi_level_at_valence_band_top_eV": {"+1": 3.09, "0": 2.34, "-1": 3.76}, "formation_energy_with_fermi_level_in_mid_gap_eV": 1.83, "growth_for_these_energies": {"favours_the_defect": "most", "chemical_potentials_from_elements_at_0_K_eV": {"K": -1.68, "Mg": -4.85}, "in_equilibrium_with": ["the phases into which the crystal would decompose, in its place", "O₂ gas at 1000 K and 1 bar", "solid K₂Zn₃O₄ from the Materials Project", "solid ZnO from the Materials Project", "solid MgO from the Materials Project"]}, "unpaired_electrons": {"0": 1, "-1": 0}, "capture_of_a_carrier": {"charge_before": 0, "captures": "electron", "zero_phonon_line_eV": 2.45, "relaxation_energy_eV": 0.76, "mean_phonon_energy_meV": 55, "huang_rhys_factor": 13.9, "classical_barrier_to_nonradiative_capture_eV": 0.92, "emission_peak_if_radiative_eV": 1.68, "emission_width_at_300_K_eV": 0.54}}, "bader_charges": {"method": "Bader's partition of r²SCAN's density in our DFT code, on VASP's structures and spins, in units of e. They are usually much smaller than formal charges.", "by_the_cell's_charge": {"−1": {"guest": 0.77, "atom_that_it_replaces": 1.74, "nearest_neighbours": [{"element": "O", "count": 4, "mean_charge": -1.44, "in_the_perfect_crystal": -1.5}]}}}, "second_code": {"method": "Our DFT code repeated the stable states in r²SCAN as single points on VASP's structures and spins, with its own PAW files and its own energies of the elements. It then searched each for a lower electronic state, with the spin free and the atoms held. The structures, the band edges, any change in a larger supercell and any hydrogen-like estimate are taken from the first calculation, so those aren't checked. For a localised carrier only the closed shell at its structure was repeated, since its energy is taken from that.", "levels_above_valence_band": {"(0/−1)": {"VASP_eV": 1.42, "dft_eV": 1.42, "difference_as_percent_of_the_gap": -0.1}}, "formation_energy_from_the_elements_in_mid_gap": {"VASP_eV": 5.06, "dft_eV": 5.0, "difference_as_percent": -1.3}, "search_by_charge": {"−1": "It found no state more than 0.05 eV lower."}}}, "HSE06": {"method": {"name": "HSE06 supercell at one k-point, with the atoms relaxed from where r²SCAN left them after a search in PBEsol, and from its own state with a further hole, and corrected for its size, with r²SCAN's changes of energy in a larger supercell of 160 atoms", "program": "Our DFT code, after the semilocal runs in VASP 6.6.1, with our own scripts for the search, the relaxations and the size correction", "known_error": "As it's run here, 22 levels of single acceptors were 0.12 eV from measured ones on average, or 29% of their mean depth. It gave no value for 2 more, which may be the harder ones. The tests of the method as it's run here weren't blind: the calculation, and our rules for which values count, were refined after results on those cases had been seen, though nothing was fitted to them. It usually binds a localised hole less deeply than the study in r²SCAN does."}, "values": {"host_band_gap_eV": 3.87, "stable_charges": [1, 0, -1], "further_charges_may_be_stable": true, "transition_levels": [{"charges": "+1/0", "above_valence_band_eV": 0.47, "below_conduction_band_eV": 3.4}, {"charges": "0/-1", "above_valence_band_eV": 0.92, "below_conduction_band_eV": 2.94}], "capture_of_a_carrier": {"charge_before": 0, "captures": "electron", "zero_phonon_line_eV": 2.94, "relaxation_energy_eV": 0.96, "mean_phonon_energy_meV": 51, "huang_rhys_factor": 19.0, "classical_barrier_to_nonradiative_capture_eV": 1.02, "emission_peak_if_radiative_eV": 1.98, "emission_width_at_300_K_eV": 0.6}}}, "DD-RSH-CAM": {"method": {"name": "DD-RSH-CAM supercell at one k-point, with the atoms relaxed from where r²SCAN left them after a search in PBEsol, and from its own state with a further hole, and corrected for its size, with r²SCAN's changes of energy in a larger supercell of 160 atoms", "program": "Our DFT code, after the semilocal runs in VASP 6.6.1, with our own scripts for the search, the relaxations and the size correction", "known_error": "As it's run here, 20 levels of single acceptors were 0.53 eV from measured ones on average, or 122% of their mean depth, and mostly too deep. We count that as a miss. It gave no value for 4 more, which may be the harder ones. The tests of the method as it's run here weren't blind: the calculation, and our rules for which values count, were refined after results on those cases had been seen, though nothing was fitted to them. Localised holes have come out over 1 eV too deep, which for Li in MgO is over 150% of the measured depth."}, "values": {"host_band_gap_eV": 5.73, "stable_charges": [1, 0, -1], "further_charges_may_be_stable": true, "transition_levels": [{"charges": "+1/0", "above_valence_band_eV": 1.97, "below_conduction_band_eV": 3.76}, {"charges": "0/-1", "above_valence_band_eV": 2.53, "below_conduction_band_eV": 3.2}], "capture_of_a_carrier": {"charge_before": 0, "captures": "electron", "zero_phonon_line_eV": 3.2, "relaxation_energy_eV": 1.21, "mean_phonon_energy_meV": 49, "huang_rhys_factor": 24.7, "classical_barrier_to_nonradiative_capture_eV": 0.81, "emission_peak_if_radiative_eV": 1.99, "emission_width_at_300_K_eV": 0.67}}}}, "agreement": "The functionals r²SCAN, HSE06 and DD-RSH-CAM agree that this defect can turn negative (an acceptor level), but not on whether it can also turn positive (a donor level): in r²SCAN it is stable at a charge of 0 and −1; in HSE06 and DD-RSH-CAM at +1, 0 and −1. A level counts here however deep it is, and needn't dope the crystal. Further charges may be stable in each. Of the levels that can be compared, (+1/0) differs most: HSE06 and DD-RSH-CAM put it 12% and 34% of the way up their gaps, and differ by 22% of the gap. These results aren't independent: the hybrids start from r²SCAN's structures and spins, from each other's, or from their own with a further hole, and try no other charge, and r²SCAN takes HSE06's band edges. At a charge of +1 their spins differ, with a net moment of 0 μB in r²SCAN, 2 μB in HSE06 and 2 μB in DD-RSH-CAM.", "formation_energy_from_the_elements_in_mid_gap": {"about": "The guest comes from its element at 0 K, and any atom that it replaces returns to its own, so no compound limits their chemical potentials. The Fermi level is in the middle of HSE06's gap, and each method has its own lowest charge there. The elements have r²SCAN's structures and magnetic orders in each method, but for weak moments and moves worth under 0.05 eV, and any change that r²SCAN found in a larger supercell is added in each, unless the notes on HSE06 say otherwise. Unless it's noted otherwise, the r²SCAN and rev-vdW-DF2 values are VASP's, shifted by our DFT code's difference from it on single points in r²SCAN. The HSE06 value comes from the same code and supercells as its levels, with no dispersion forces. The rev-vdW-DF2 value comes from single points in VASP on r²SCAN's structures and spins, at each charge within 0.5 eV of the lowest in r²SCAN. HSE06's and rev-vdW-DF2's formation energies haven't been checked against measurements.", "r²SCAN": {"program": "VASP, shifted towards our DFT code", "charge": -1, "energy_eV": 5.0}, "HSE06": {"program": "our DFT code", "charge": -1, "energy_eV": 5.17, "by_charge_with_fermi_level_at_valence_band_top_eV": {"+1": 5.71, "0": 6.18, "−1": 7.1}}, "rev-vdW-DF2": {"program": "VASP, shifted towards our DFT code", "charge": -1, "energy_eV": 4.96}, "agreement": {"on_the_sign": "they agree", "spread_eV": 0.21, "spread_as_percent_of_the_mean_size": 4}}, "explaining_quantities": {"about": "These are for the first supercell, and the charges that came out stable, except those whose energy is only an estimate. Each functional relaxes from the last one's structure, and stops once it's predicted to gain under 8 meV more (16 in r²SCAN, after its first step), so distances may be a few hundredths of an Å off its own minimum, or still the last one's. One k-point can split bonds that should be equal, by as much as 6% for a soft centre in a narrow gap, and so a splitting of that size doesn't show a real distortion. A guest's move off its site may be false too. Orbitals are Kohn–Sham ones at the supercell's one k-point, which misses the band edges, and count from that functional's own valence-band top with no correction for the cell's charge, so they aren't transition levels. The nearest atoms needn't all be bonded.", "host_band_edges_on_r²SCAN's_structure_with_the_mean_potentials_aligned": {"r²SCAN": {"valence_band_top_eV": 0.0, "conduction_band_bottom_eV": 2.66}, "HSE06": {"valence_band_top_eV": -0.92, "conduction_band_bottom_eV": 2.95}}, "host_static_permittivity_in_r²SCAN_principal_values": [6.5, 6.9, 7.7], "r²SCAN": {"moments_and_shares": "within VASP's atomic spheres", "nearest_atoms_of_the_replaced_atom_Å": {"O": [1.96, 1.96, 1.97, 1.97]}, "by_charge": {"0": {"nearest_atoms_Å": {"O": [2.38, 2.39, 2.41, 2.49]}, "guest_off_its_site_Å": 0.2, "largest_move_of_a_host_atom_Å": 0.66, "percent_of_the_trapped_carrier_on_the_guest": 7}, "-1": {"nearest_atoms_Å": {"O": [2.42, 2.42, 2.43, 2.49]}, "guest_off_its_site_Å": 0.18, "largest_move_of_a_host_atom_Å": 0.7, "the_cell's_moment_μB": 0, "highest_filled_orbital": {"eV": 0.28, "percent_on_the_guest": 3}, "lowest_empty_orbital": {"eV": 3.59, "percent_on_the_guest": 2}}}}, "HSE06": {"moments_and_shares": "Hirshfeld's and Voronoi's, in our DFT code", "nearest_atoms_of_the_replaced_atom_Å": {"O": [1.96, 1.96, 1.97, 1.98]}, "by_charge": {"+1": {"nearest_atoms_Å": {"O": [2.37, 2.42, 2.45, 2.49]}, "guest_off_its_site_Å": 0.18, "largest_move_of_a_host_atom_Å": 0.64, "the_cell's_moment_μB": 2, "moment_on_the_guest_μB": 0.07, "highest_filled_orbital": {"eV": 0.16, "percent_on_the_guest": 2}, "lowest_empty_orbital": {"eV": 1.36, "percent_on_the_guest": 4}}, "0": {"nearest_atoms_Å": {"O": [2.39, 2.39, 2.41, 2.49]}, "guest_off_its_site_Å": 0.19, "largest_move_of_a_host_atom_Å": 0.64, "the_cell's_moment_μB": 1, "moment_on_the_guest_μB": 0.04, "highest_filled_orbital": {"eV": 0.2, "percent_on_the_guest": 2}, "lowest_empty_orbital": {"eV": 1.38, "percent_on_the_guest": 4}}, "-1": {"nearest_atoms_Å": {"O": [2.4, 2.4, 2.42, 2.49]}, "guest_off_its_site_Å": 0.17, "largest_move_of_a_host_atom_Å": 0.68, "the_cell's_moment_μB": 0, "highest_filled_orbital": {"eV": 0.29, "percent_on_the_guest": 3}, "lowest_empty_orbital": {"eV": 4.82, "percent_on_the_guest": 1}}}}, "DD-RSH-CAM": {"moments_and_shares": "Hirshfeld's and Voronoi's, in our DFT code", "nearest_atoms_of_the_replaced_atom_Å": {"O": [1.96, 1.96, 1.96, 1.97]}, "by_charge": {"+1": {"nearest_atoms_Å": {"O": [2.38, 2.42, 2.44, 2.49]}, "guest_off_its_site_Å": 0.15, "largest_move_of_a_host_atom_Å": 0.61, "the_cell's_moment_μB": 2, "moment_on_the_guest_μB": 0.07, "highest_filled_orbital": {"eV": 0.07, "percent_on_the_guest": 3}, "lowest_empty_orbital": {"eV": 4.27, "percent_on_the_guest": 6}}, "0": {"nearest_atoms_Å": {"O": [2.38, 2.4, 2.4, 2.5]}, "guest_off_its_site_Å": 0.17, "largest_move_of_a_host_atom_Å": 0.63, "the_cell's_moment_μB": 1, "moment_on_the_guest_μB": 0.04, "highest_filled_orbital": {"eV": 0.19, "percent_on_the_guest": 3}, "lowest_empty_orbital": {"eV": 4.46, "percent_on_the_guest": 6}}, "-1": {"nearest_atoms_Å": {"O": [2.4, 2.4, 2.41, 2.5]}, "guest_off_its_site_Å": 0.15, "largest_move_of_a_host_atom_Å": 0.68, "the_cell's_moment_μB": 0, "highest_filled_orbital": {"eV": 0.29, "percent_on_the_guest": 3}, "lowest_empty_orbital": {"eV": 6.71, "percent_on_the_guest": 1}}}}}, "structure": {"host": {"relaxed_in": "r²SCAN", "relaxed_by": "our DFT code", "cell": {"a": 3.265, "b": 5.614, "c": 5.153}, "sites": [["Mg", "2a", 0, 0.1706, 0], ["Zn", "2b", 0.5, 0.333, 0.5002], ["O", "2a", 0, 0.1638, 0.6163], ["O", "2b", 0.5, 0.3324, 0.1146]], "starting_structure": "an ordered model of a disordered alloy, made by putting other elements into a structure from the Materials Project or the Crystallography Open Database and relaxing it with the learned potential PET-OMat"}, "defect_in_r²SCAN": {"supercell_vectors_Å": [[-6.529, 5.614, 5.153], [-6.529, 5.614, -5.153], [-6.529, -5.614, 5.153]], "the_16_nearest_atoms_from_the_guest_by_charge_Å": {"0": [["O", -1.9, 1.08, 0.96], ["O", 1.99, 0.99, 0.88], ["O", 0.1, -2.24, 0.9], ["O", 0.11, -0.13, -2.48], ["Zn", -1.57, 0.86, -2.57], ["Zn", 1.79, 0.87, -2.52], ["Zn", -1.57, 2.85, 0.13], ["Mg", -3.26, -0.12, 0.13], ["Zn", 1.8, 2.75, 0.16], ["Mg", 0.11, -2.07, -2.56], ["Zn", -1.51, -2.97, 0.16], ["Zn", 1.76, 0.84, 2.79], ["Zn", -1.5, 0.84, 2.93], ["O", 0.11, -0.11, 3.4], ["Zn", 1.73, -2.94, 0.16], ["Mg", 3.41, -0.06, 0.16]], "-1": [["O", 1.94, 1.1, 0.93], ["O", -1.94, 1.1, 0.93], ["O", 0.0, -2.23, 0.97], ["O", 0.0, -0.05, -2.49], ["Zn", -1.68, 0.94, -2.5], ["Zn", 1.68, 0.95, -2.5], ["Mg", 0.0, -1.98, -2.55], ["Zn", 1.68, 2.84, 0.19], ["Zn", -1.68, 2.84, 0.19], ["Zn", -1.62, -2.87, 0.2], ["Zn", 1.63, -2.88, 0.2], ["Mg", -3.31, 0.02, 0.2], ["Mg", 3.31, 0.02, 0.2], ["Zn", 1.62, 0.92, 2.82], ["Zn", -1.62, 0.92, 2.82], ["O", 0.0, -0.03, 3.45]]}}}, "notes": {"on all the methods": ["Charges from +1 to −1 were calculated, in a supercell of 64 atoms whose images lie 10.0 Å apart. There, at one mean-value k-point, away from Γ, VASP relaxed 21 defect structures with PBEsol, and then, with r²SCAN, the best at each charge that the defect held. A relaxation stops, often at its first step in the second functional, once it is predicted to gain under 4 meV more in the first or 8 meV in the second (16 after its first step), and that gain is counted. One that runs out of steps may have up to 50 meV left. The size correction (after Kumagai and Oba) uses a static permittivity of 6.5 to 7.7 by axis. Of the structures in PBEsol, 4 began from random distortions, at a charge of −1. Where PBEsol left other forms near the best there, the lowest few were relaxed in r²SCAN too. Last, one in PBEsol began from the best structure of a nearby charge. That stage found no clearly lower state that is counted.", "Only the nearest neighbours are listed, so longer bonds may be left out.", "Every value leaves out spin–orbit coupling, which in r²SCAN hardly changes the host's gap.", "The host was relaxed with its symmetry kept. On a coarser k-mesh that both codes took, VASP's gap with the supercell's PAW files differs from our DFT code's in HSE06 by −0.040 eV (−1.0%), and in DD-RSH-CAM by −0.059 eV (−1.0%). The conduction-band bottom is set by our DFT code's gap, so depths below it from VASP's cells would change by as much against VASP's own.", "DD-RSH-CAM's share of exact exchange comes from the electronic permittivity in r²SCAN, and wasn't made self-consistent. Fitted to the screening in the random-phase approximation on r²SCAN's bands, its inverse range is 1.39 Å⁻¹.", "The search can still miss a lower structure. In 91 settled defects of a random sample, twelve further random starting structures at each charge that they held lowered the least energy at some Fermi level by over 0.1 eV in 11, in r²SCAN's first supercell. The median of those falls was 0.4 eV (17% of the gap), and the largest 1.9 eV. Counting unstable charges too, 27 of 424 states fell by over 0.1 eV. This record's values include no such further random structures.", "To scale any error here, 0.1 eV is 2.6% of this crystal's gap in HSE06. The tests and other runs of ours that the methods' notes cite mostly used earlier builds of the programs."], "on r²SCAN": ["Aligned by the mean electrostatic potential, HSE06's valence-band top lies 0.92 eV below r²SCAN's, and its conduction-band bottom 0.29 eV above r²SCAN's, whose gap is 2.66 eV with the supercell's settings. Unless it is said below, a deep level stays put while those edges move, so its depth changes by that edge's shift.", "With r²SCAN, VASP also relaxed the states that are stable or nearly so in a larger supercell, of 160 atoms whose images lie 13.1 Å apart, and corrected them likewise. That changed their energies by −0.01 eV at 0 with the hole trapped and −0.01 eV at −1. The results include those changes, while the structures and the relaxation that follows a capture are the first cell's. Any other charge takes the change of the nearest one that was repeated without a trapped carrier. Counting from the valence-band top, the first cell alone gave (0/−1) at 1.42 eV.", "At the level (0/−1) the hole is localised on a single O (one with 1 K, 1 Mg and 2 Zn neighbours). Its energy is taken from the orbital that it empties, in the distorted cell with that orbital filled, since r²SCAN would spread it out, and moves with the valence-band top from r²SCAN to HSE06. It isn't known whether the defect can turn positive, since no starting structure put a second hole into the first one's distortion.", "At a charge of −1, it has 4 O at 2.42 to 2.49 Å, where Mg had 4 O at 1.97 Å. At a charge of 0 the defect has the localised hole. 70% of its orbital is on one O, with 7% on one K nearby. The O's bond to Mg, of 1.90 Å, lengthens by 0.10 Å, its 2 bonds to Zn, of 1.90 to 1.93 Å, lengthen by 0.09 Å, and its bond to K, of 2.42 Å, shortens by 0.03 Å.", "At a charge of +1 it or the atoms near it can rearrange, but the best such structure that was found misses being stable by 0.75 eV where it comes nearest: it has 4 O at 2.38 to 2.51 Å and 2 Zn at 2.90 Å, where Mg had 4 O at 1.97 Å, and lies 0.8 Å off the site, and one O atom has moved 1.4 Å off its site, and two O have formed a bond of 1.52 Å.", "These energies put the crystal 51 meV per atom above its competing phases of other formulas, so it is taken as level with them, which narrows the chemical potentials' range or fixes them.", "At a charge of 0 the defect can capture an electron from the conduction-band bottom, which frees 2.45 eV. The atoms then move, by 2.0 amu^½ Å in mass-weighted distance, and give 0.76 eV to phonons, so the emission peaks at 1.68 eV. Of that relaxation, 0.33 eV is the correction for the cell's size, mostly for the ions' polarisation beyond it. The motion and its forces are only those within the cell. By the forces that set off that motion, the phonons' mean energy is 55 meV, and so the Huang–Rhys factor is 14. That makes the band 0.48 eV wide at half its height in the cold, and 0.54 eV at 300 K. The two states' parabolas cross 0.92 eV up, which is the classical barrier to capture without light. Any error in HSE06's gap passes into these energies. Stiff modes rule the phonons' mean energy, so the Huang–Rhys factor is a lower bound. In our tests of an earlier version of this method in GaN, emission peaks were 0.15 to 0.9 eV too low, or 4 to 26% of its gap.", "O₂ is taken as no richer than at 1000 K and 1 bar, and all else is at 0 K. With the Fermi level less than 0.10 eV below the conduction-band bottom its energy is below zero, so it would form until it had pushed the Fermi level back. No growth is in equilibrium with so unstable a crystal. ", "The supercell's shape and volume were held, and the strain around this K reaches its images, so the formation energies may be too high or too low.", "HSE06 often makes so wide a gap too narrow, by a few tenths of an eV or, in the widest, by over 2 eV, so levels may lie further from one edge or both than is given, and one just inside the true gap may be missed. The edges' error also passes into the formation energies of charged states, and of those with a shallow or localised carrier.", "The chemical potentials rest on energies at 0 K in r²SCAN, by our DFT code, of the elements, the host and any competing phases, each relaxed within its symmetry and searched for lower magnetic states in small cells. Those phases were picked from lists of known and predicted crystals by earlier calculations and learned potentials' estimates, so one may have been missed. Unmeasured cells that seem to be only the host with a little of the guest weren't counted."], "on HSE06": ["Our DFT code then relaxed the perfect cell and five of the defect's structures in HSE06, on the same lattice. The perfect cell's atoms moved by up to 0.01 Å, which gained 0.01 eV, and the defect's structures were given the same moves beforehand. The valence-band top and the gap of 3.87 eV are HSE06's by our DFT code for the crystal's own cell, whose atoms were relaxed likewise, but on a k-mesh and with its symmetry kept. That hardly changed the gap.", "At each structure's end our DFT code searched for a lower electronic state, with the net spin free. The atoms were held in that search, so it can miss a state that is lower only once they have moved. For the states that count it found none more than 0.03 eV lower.", "At a charge of +1 the defect was also relaxed from this hybrid's state at a charge of 0, with a further hole put on another O nearby, which gave the state that counts, whose gain on relaxing is from there. It takes the larger supercell's change at 0, whatever is said of its own charge.", "With r²SCAN, VASP also relaxed the states that are stable or nearly so in a larger supercell, of 160 atoms whose images lie 13.1 Å apart, and corrected them likewise. That changed their energies by −0.01 eV at 0 and −0.01 eV at −1. HSE06 wasn't run in that cell, and its energies at those charges are given the same changes. Any other charge takes the change of the nearest one that was repeated without a trapped carrier. Where its own hole is spread and not trapped, that state takes the change of the one without it.", "As the Fermi level rises through the gap, the defect's charge goes from +1 to 0, then −1. (+1/0) lies 0.47 eV above the valence-band top and 3.40 eV below the conduction-band bottom. (0/−1) lies 0.92 eV above the valence-band top and 2.94 eV below the conduction-band bottom.", "Counting from the valence-band top, the study from r²SCAN's energies, in the same gap, has (0/−1) at 1.42 eV. That study's energy at a charge of 0 isn't plain r²SCAN's, whose self-interaction tends to spread a carrier. The trapped hole's energy is taken from its orbital, as calculated in the same structure without that carrier.", "At a charge of −1, it has 4 O at 2.40 to 2.49 Å, where Mg had 4 O at 1.97 Å. At a charge of 0, with one unpaired electron and 81% of the atoms' spin on one O, it has 4 O at 2.39 to 2.49 Å, where Mg had 4 O at 1.97 Å. At a charge of +1, with two unpaired electrons and 82% of the atoms' spin on two O, it has 4 O at 2.37 to 2.49 Å, where Mg had 4 O at 1.97 Å.", "The defect's own relaxation in HSE06 gained 0.31 eV at +1, 0.03 eV at 0 and 0.02 eV at −1. With self-interaction taken out, the study in r²SCAN traps a hole 1.42 eV from the valence-band top, at a charge of 0. Methods can differ by half an eV or more on such a carrier, even on one structure.", "At a charge of 0 the defect can capture an electron from the conduction-band bottom, which frees 2.94 eV. The atoms then move, by 2.5 amu^½ Å in mass-weighted distance, and give 0.96 eV to phonons, so the emission peaks at 1.98 eV. Of that relaxation, 0.31 eV is the correction for the cell's size, mostly for the ions' polarisation beyond it. The motion and its forces are only those within the cell. By the forces that set off that motion, the phonons' mean energy is 51 meV, and so the Huang–Rhys factor is 19. That makes the band 0.52 eV wide at half its height in the cold, and 0.60 eV at 300 K. The two states' parabolas cross 1.0 eV up, which is the classical barrier to capture without light. Any error in HSE06's gap passes into these energies. Stiff modes rule the phonons' mean energy, so the Huang–Rhys factor is a lower bound. This hybrid's light, as it's calculated here, wasn't checked against measurement.", "HSE06 often makes so wide a gap too narrow, by a few tenths of an eV or, in the widest, by over 2 eV, so levels may lie further from one edge or both than is given, and one just inside the true gap may be missed.", "The search can miss holes that are trapped on separate anions, and the hybrid was given a further start for them only where its notes say so, on one choice of atoms. So a state with several holes may lie lower than any here, by some tenths of an eV or more, which would move or add levels on the valence band's side.", "A further hole began with its spin parallel to the others. "], "on DD-RSH-CAM": ["Our DFT code then relaxed the perfect cell and five of the defect's structures in DD-RSH-CAM, on the same lattice. The perfect cell's atoms moved by up to 0.01 Å, which gained 0.01 eV, and the defect's structures were given the same moves beforehand. The valence-band top and the gap of 5.73 eV are DD-RSH-CAM's by our DFT code for the crystal's own cell, whose atoms were relaxed likewise, but on a k-mesh and with its symmetry kept. That widened the gap by 0.01 eV. DD-RSH-CAM's share of exact exchange falls from 100% at short range to 30% at long range, which is the inverse of the crystal's electronic permittivity, and is half way between at 0.3 Å.", "At each structure's end our DFT code searched for a lower electronic state, with the net spin free. The atoms were held in that search, so it can miss a state that is lower only once they have moved. For the states that count it found none more than 0.03 eV lower.", "At a charge of +1 the defect was also relaxed from this hybrid's state at a charge of 0, with a further hole put on another O nearby, which gave the state that counts, whose gain on relaxing is from there. It takes the larger supercell's change at 0, whatever is said of its own charge.", "With r²SCAN, VASP also relaxed the states that are stable or nearly so in a larger supercell, of 160 atoms whose images lie 13.1 Å apart, and corrected them likewise. That changed their energies by −0.01 eV at 0 and −0.01 eV at −1. DD-RSH-CAM wasn't run in that cell, and its energies at those charges are given the same changes. Any other charge takes the change of the nearest one that was repeated without a trapped carrier. Where its own hole is spread and not trapped, that state takes the change of the one without it.", "As the Fermi level rises through the gap, the defect's charge goes from +1 to 0, then −1. (+1/0) lies 1.97 eV above the valence-band top and 3.76 eV below the conduction-band bottom. (0/−1) lies 2.53 eV above the valence-band top and 3.20 eV below the conduction-band bottom.", "Counting from the valence-band top, the study from r²SCAN's energies, in HSE06's gap of 3.9 eV, has (0/−1) at 1.42 eV. That puts (0/−1) 2.45 eV below HSE06's conduction-band bottom. That study's energy at a charge of 0 isn't plain r²SCAN's, whose self-interaction tends to spread a carrier. The trapped hole's energy is taken from its orbital, as calculated in the same structure without that carrier.", "At a charge of −1, it has 4 O at 2.40 to 2.50 Å, where Mg had 4 O at 1.97 Å. At a charge of 0, with one unpaired electron and 89% of the atoms' spin on one O, it has 4 O at 2.38 to 2.50 Å, where Mg had 4 O at 1.97 Å. At a charge of +1, with two unpaired electrons and 89% of the atoms' spin on two O, it has 4 O at 2.38 to 2.49 Å, where Mg had 4 O at 1.97 Å.", "The defect's own relaxation in DD-RSH-CAM gained 0.32 eV at +1, 0.61 eV at 0 and 0.02 eV at −1. With self-interaction taken out, the study in r²SCAN traps a hole 1.42 eV from the valence-band top, at a charge of 0. Methods can differ by half an eV or more on such a carrier, even on one structure.", "At a charge of 0 the defect can capture an electron from the conduction-band bottom, which frees 3.20 eV. The atoms then move, by 2.9 amu^½ Å in mass-weighted distance, and give 1.21 eV to phonons, so the emission peaks at 1.99 eV. Of that relaxation, 0.33 eV is the correction for the cell's size, mostly for the ions' polarisation beyond it. The motion and its forces are only those within the cell. By the forces that set off that motion, the phonons' mean energy is 49 meV, and so the Huang–Rhys factor is 25. That makes the band 0.58 eV wide at half its height in the cold, and 0.67 eV at 300 K. The two states' parabolas cross 0.81 eV up, which is the classical barrier to capture without light. Any error in DD-RSH-CAM's gap passes into these energies. Stiff modes rule the phonons' mean energy, so the Huang–Rhys factor is a lower bound. This hybrid's light, as it's calculated here, wasn't checked against measurement.", "In our tests on oxides of Zn, Cd or main-group metals, DD-RSH-CAM's gap was usually wider than the measured one, in nine of them by 0.7 eV on average. So this gap may be too wide, and levels may lie nearer one edge or both than is given.", "The search can miss holes that are trapped on separate anions, and the hybrid was given a further start for them only where its notes say so, on one choice of atoms. So a state with several holes may lie lower than any here, by some tenths of an eV or more, which would move or add levels on the valence band's side.", "A further hole began with its spin parallel to the others. "]}, "run_times": ["HSE06 single point, with a search for lower states, in our DFT code, 2 runs (64 atoms): 159 to 243 s each on 8 vCPUs (AMD EPYC, Intel Xeon).", "HSE06 relaxation, with a search for lower states, in our DFT code, 6 runs (64 atoms): 133 to 789 s each on 8 vCPUs (AMD EPYC).", "HSE06 band edges of the host in our DFT code (8 atoms): 12 s on 16 vCPUs (AMD EPYC).", "HSE06 relaxation of the host's own cell in our DFT code (8 atoms): 16 s on 8 vCPUs (AMD EPYC).", "HSE06 band edges of the host in our DFT code (8 atoms): 24 s on 8 vCPUs (AMD EPYC).", "DD-RSH-CAM single point, with a search for lower states, in our DFT code, 2 runs (64 atoms): 161 to 240 s each on 8 vCPUs (AMD EPYC, Intel Xeon).", "DD-RSH-CAM relaxation, with a search for lower states, in our DFT code, 6 runs (64 atoms): 191 to 3,769 s each on 8 vCPUs (AMD EPYC, Intel Xeon).", "DD-RSH-CAM band edges of the host in our DFT code (8 atoms): 14 s on 16 vCPUs (AMD EPYC).", "DD-RSH-CAM relaxation of the host's own cell in our DFT code (8 atoms): 81 s on 8 vCPUs (Intel Xeon).", "DD-RSH-CAM band edges of the host in our DFT code (8 atoms): 54 s on 8 vCPUs (Intel Xeon).", "HSE06 single point of a reference in our DFT code, 2 runs (1 to 2 atoms): 16 to 24 s each on 8 vCPUs (AMD EPYC).", "r²SCAN single point, with a search for lower states, in our DFT code, 3 runs (64 atoms): 29 to 64 s each on 8 vCPUs (AMD EPYC, Intel Xeon).", "r²SCAN single point of a reference in our DFT code, 2 runs (1 to 2 atoms): 4 s each on 8 vCPUs (AMD EPYC)."]}